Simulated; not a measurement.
{"formula": "RbAgMnTe2", "space_group": "Cmme", "property": "orbital make-up of the electronic states", "method": {"name": "r²SCAN+rVV10, with Löwdin's projections of the states", "program": "our DFT code", "known_error": "In our tests on 61 crystals, our DFT code and VASP agreed within 0.05 eV on a centre and 1 point on a share nine times in ten, but another choice of orbitals often changes a share by 10 to 60% of itself, and typically moves a centre by 0.1 eV, or by 0.3 for an early metal's d and 0.7 for a metal's p."}, "notes": ["Our DFT code projects the states on free atoms' orbitals, made orthogonal by Löwdin's method, and our own script averages over energy, so counts and shares are approximate.", "A shell's centre is the mean energy of the middle 80% of its filled states, over all its element's atoms, and its marks are the means around their 10% and 90% points. Its count includes its share of the bonds, so a formally empty shell has one too.", "Energies are from the valence-band top, and states are counted down to −12 eV, or −17 for Rb 4p, Te 5s and Te 5p. A shell may have gaps between its marks, so its centre is a mean and needn't be a level. Weight in a distant band can pull a mark far out, and the centre too.", "The shares of the highest filled and the lowest empty state are means over any states that are degenerate with them. Those within 0.3 eV can differ, since a flatter band nearby can outweigh that state.", "These states are calculated without spin–orbit coupling, which would split Rb 4p and Te 5p.", "The remaining notes are on the crystal's structure and ground state.", "Without a U, the gap in r²SCAN+rVV10 of a compound with moments on an open d shell can be several times too narrow.", "r²SCAN+rVV10 can choose the wrong magnetic order, or give one to a crystal that really has none."], "caution": "Some of these results are doubtful; see the notes after them.", "values": {"filled_shells": {"Rb 4p": {"electrons_per_atom": 6.0, "centre_eV": -11.38, "lower_mark_eV": -11.6, "upper_mark_eV": -11.0}, "Ag 4d": {"electrons_per_atom": 9.9, "centre_eV": -3.71, "lower_mark_eV": -4.5, "upper_mark_eV": -2.6}, "Mn 3d": {"electrons_per_atom": 5.5, "centre_eV": -2.73, "lower_mark_eV": -3.6, "upper_mark_eV": -0.8}, "Te 5s": {"electrons_per_atom": 1.8, "centre_eV": -10.55, "lower_mark_eV": -11.2, "upper_mark_eV": -8.2}, "Te 5p": {"electrons_per_atom": 5.0, "centre_eV": -1.95, "lower_mark_eV": -4.1, "upper_mark_eV": -0.4}}, "shares_within_0.3_eV_of_the_valence_band_top_percent": {"Te 5p": 68, "Mn 3d": 12, "Ag 4d": 10, "the rest": 9}, "shares_within_0.3_eV_of_the_conduction_band_bottom_percent": {"Mn 3d": 52, "Te 5p": 7, "Te 5s": 1, "the rest": 40}, "shares_of_the_highest_filled_state_percent": {"Te 5p": 72, "Mn 3d": 9, "Ag 4d": 9, "the rest": 9}, "shares_of_the_lowest_empty_state_percent": {"Mn 3d": 45, "Te 5p": 6, "Te 5s": 1, "the rest": 48}}, "structure": {"cell": {"a": 6.238, "b": 15.231, "c": 6.741}, "sites": [["Rb", "4g", 0, 0.25, 0.2316], ["Ag", "4c", 0, 0, 0], ["Mn", "4b", 0.25, 0, 0.5], ["Te", "8m", 0, 0.1151, 0.7091]], "relaxed_in": "r²SCAN+rVV10", "starting_structure": "a calculated one from the Alexandria database"}, "ground_state": {"method": "r²SCAN+rVV10", "program": "our DFT code", "energy_above_hull_meV_per_atom": 41, "magnetic_order": "antiferromagnetic"}, "notes_on_the_results": {"notes": ["The highest energy at which Rb 4p holds most of the states is −11.26 eV, and the next band begins 0.05 eV above that.", "The rest of the states lies in shells that aren't named, such as most elements' outer s, or in no orbital, as between the atoms. At the conduction-band bottom it is so large that the named shells are a poor description. Most metals' empty p shells aren't projected on, so their neighbours' counts and shares take in part of that weight."]}, "run_times": {"this_property": ["Our DFT code, r²SCAN+rVV10 single point with density of states (20 atoms, 75 k-points, 500-point k-mesh for the density of states, spin-polarised): 2.1 min on 16 vCPUs (Intel Xeon)."]}}